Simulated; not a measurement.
{"formula": "Sc12Co6Si", "space_group": "Im-3", "property": "plasma frequency and Fermi velocity", "method": {"name": "r²SCAN", "program": "The DFT code and BoltzTraP2 26.3.1", "known_error": "In our tests on 28 metals, its plasma frequencies missed the measured ones by 13% in the median and were mostly too high, most of all in the magnets Fe and FeSn, at 1.7 and 2.6 times the measured."}, "notes": ["BoltzTraP2 interpolated the bands from 249 irreducible k-points. The sums over the Fermi surface are at 300 K, without spin–orbit coupling. The plasma frequency is Drude's, unscreened. All electrons are taken to have one mean free path λ, which isn't calculated. Correlations that make electrons heavier are left out.", "These are the figures of the magnetic order that is given, and can change much with that order.", "The remaining notes are on the crystal's structure and ground state.", "r²SCAN puts the magnetic metals Cr, Fe and Co too low in energy beside many of their compounds, so one that has been made can seem unstable, most of all where that element is among its competing phases.", "r²SCAN can give a metal moments that are too large, or that the real one lacks, and can choose the wrong order."], "values": {"plasma_frequency_eV": 1.31, "rms_fermi_velocity_1e5_m_per_s": 1.72, "resistivity_times_mean_free_path_1e-16_ohm_m2": 52.5, "spin_polarisation_of_current_percent": 17}, "structure": {"cell": {"a": 8.899}, "sites": [["Sc", "24g", 0, 0.1965, 0.2933], ["Co", "12e", 0.1198, 0, 0.5], ["Si", "2a", 0, 0, 0]], "relaxed_in": "r²SCAN", "starting_structure": "a calculated one from the Alexandria database"}, "ground_state": {"method": "r²SCAN", "program": "dft", "energy_above_hull_meV_per_atom": 68, "magnetic_order": "ferrimagnetic"}, "notes_on_the_results": {"notes": ["The mean plasma frequency is 1.00 eV for the majority spin and 0.85 eV for the minority spin, which add in squares. In these sums the two spins have 0.25 and 0.17 states per eV and atom, with root-mean-square velocities of 1.69 and 1.76 × 10⁵ m/s. With one relaxation time, the current's spin polarisation is 17%, in favour of the majority spin."]}, "run_times": {"this_property": ["r²SCAN single point with band energies, 7 runs (19 atoms, 256 k-points, spin-polarised): from 18 s (bands at 18 k-points) to 2.2 min (bands at 320 k-points) on 16 vCPUs, summing to 9.0 min.", "BoltzTraP2, band interpolation and Boltzmann transport, 4 runs (19 atoms, 18 bands): from 6 s (18 irreducible k-points) to 10 s (249 irreducible k-points) on 4 vCPUs (Intel Xeon), summing to 29 s.", "Together these used 2.4 vCPU-hours."]}}